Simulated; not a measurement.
{"material": "amorphous As₁₆Ge₁₁Te₇₃", "nominal_atomic_percent": {"As": 16.0, "Ge": 11.0, "Te": 73.0}, "how_its_cells_were_made": "A learned potential (a NEP) cooled 6 melts of about 100 atoms (starting temperature 1200 K) at 0.7 K/ps, under 0.3 GPa, and another, PET-MAD, annealed them. VASP, in r²SCAN+rVV10 without spin, then relaxed each glass's atoms and volume at 0 K. The melts were cooled under a load, which was chosen to bring six trial glasses near their measured densities. So fast a quench leaves more disorder than a real glass has, and the composition may really crystallise or unmix.", "cell": "Number 5 of 6. One cell's values scatter about the glass's.", "atoms_in_the_cell": {"As": 16, "Ge": 11, "Te": 73}, "structure": {"method": "A learned potential's quench, last relaxed in r²SCAN+rVV10 by our DFT code.", "cubic_cell_side_angstrom": 15.065, "positions_angstrom": {"As": [[3.45, 10.45, 12.63], [5.11, 5.09, 4.36], [12.79, 3.23, 8.38], [12.31, 8.32, 11.32], [0.12, 8.77, 12.22], [11.63, 5.17, 12.78], [6.22, 4.7, 13.11], [11.53, 6.12, 10.5], [1.28, 2.16, 6.86], [13.15, 10.57, 4.22], [9.75, 3.1, 5.38], [1.42, 10.52, 0.66], [14.13, 8.5, 3.13], [9.92, 11.85, 8.04], [3.3, 0.88, 7.66], [10.25, 8.95, 1.93]], "Ge": [[13.23, 11.62, 9.18], [11.62, 12.02, 2.81], [8.17, 1.1, 7.83], [8.39, 7.38, 14.03], [5.84, 13.02, 13.53], [0.15, 12.15, 4.26], [10.34, 9.39, 7.98], [1.42, 9.25, 2.77], [1.79, 4.11, 1.68], [1.75, 10.08, 10.86], [4.83, 8.2, 9.83]], "Te": [[11.25, 2.73, 11.79], [14.15, 5.39, 0.79], [9.51, 12.41, 4.39], [8.08, 10.02, 13.59], [13.86, 5.39, 9.5], [7.89, 7.93, 5.21], [6.92, 9.82, 9.68], [2.1, 10.5, 4.98], [7.69, 8.74, 2.4], [2.68, 6.03, 4.74], [10.76, 7.19, 0.04], [12.65, 14.37, 13.07], [11.0, 14.69, 0.25], [0.89, 2.12, 3.4], [6.56, 14.69, 1.87], [4.97, 3.46, 6.42], [12.7, 14.44, 2.48], [0.39, 14.48, 0.47], [4.27, 0.07, 14.13], [2.02, 13.66, 13.41], [1.83, 2.41, 14.59], [9.31, 4.93, 3.53], [6.27, 11.44, 7.16], [2.78, 13.73, 6.36], [14.87, 13.95, 6.14], [1.83, 13.22, 2.42], [5.42, 9.33, 5.53], [8.16, 7.55, 8.34], [9.15, 14.85, 3.06], [13.86, 10.74, 0.55], [6.52, 6.16, 0.3], [2.48, 4.65, 10.95], [4.76, 3.39, 2.26], [12.35, 12.55, 6.87], [14.68, 7.71, 5.58], [2.91, 0.45, 10.25], [4.96, 12.02, 11.19], [3.5, 1.18, 3.31], [7.0, 0.89, 11.61], [7.23, 2.49, 14.04], [10.7, 9.26, 5.31], [5.84, 10.94, 0.14], [14.25, 5.1, 13.02], [5.64, 13.73, 5.51], [10.83, 12.28, 10.46], [13.72, 1.92, 12.86], [8.3, 13.87, 12.92], [3.26, 7.51, 2.26], [2.91, 4.82, 13.68], [2.32, 4.55, 7.42], [0.61, 12.31, 9.87], [13.01, 8.98, 8.81], [6.71, 14.37, 8.87], [5.69, 12.37, 3.03], [1.36, 8.11, 14.49], [14.22, 11.16, 12.91], [14.86, 1.66, 8.93], [9.63, 4.68, 7.48], [10.3, 11.23, 0.6], [10.61, 0.39, 7.23], [12.98, 3.08, 1.82], [7.32, 1.93, 5.43], [8.38, 3.09, 9.52], [10.23, 3.26, 1.54], [13.32, 3.56, 5.79], [11.26, 0.01, 9.89], [4.41, 2.76, 10.41], [5.59, 6.13, 8.55], [2.67, 9.03, 8.68], [12.38, 6.12, 5.42], [9.86, 9.24, 11.23], [8.2, 6.08, 11.81], [4.49, 8.06, 12.38]]}}, "density": {"method": "The volume that VASP's r²SCAN+rVV10 gave after the learned potential's quench.", "known_error": "It was about 4% under the measured density in 32 chalcogenide glasses and films.", "g_per_cm3": 5.49}, "thermal_conductivity": {"method": "Calculated by the harmonic theory of Allen and Feldman, in r²SCAN+rVV10 without spin, by our plane-wave PAW DFT code. That relaxed the cell's atoms again at its volume, to 0.003 eV/Å, and found its force constants by perturbation theory, at 300 eV and Γ. They were interpolated to 4×4×4 wavevectors. The long-ranged forces of the Born charges are left out in this cell, where the filled and empty levels at that k-point, which may be a defect's, lie within 0.5 eV, and the levels there are smeared by 0.05 eV. A mode's diffusivity sums its couplings to the others by the heat flux, and we gave that sum's delta function a Gaussian's standard deviation of 0.28 meV, which is four spacings of the lower half of the modes. The modes have Bose–Einstein statistics, and the structure is frozen at every temperature. Anharmonicity, the long free paths of sound waves, any electrons' heat and a film's interfaces are left out.", "known_error": "It usually reads low, and it failed its check on changes. For about 35 chalcogenide glasses and films at room temperature, it gave a median of about 0.75 of the measured value, and 0.6 to 1.15 for eight in ten. Most bulk selenides read about 0.7, as did Ge₂Sb₂Te₅, the best-measured film, while one laboratory's films and two Te-rich glasses mostly read high. It followed the changes among bulk Ge–Ga–Se glasses, but among like tellurides it did worse than assuming none. Other temperatures are unchecked, and many such glasses soften or crystallise below 600 K.", "cautions": ["Some of these results are doubtful; see the notes after them."], "at_300_k_w_per_m_k": 0.134, "along_x_y_and_z_at_300_k_w_per_m_k": [0.138, 0.136, 0.129], "by_temperature_w_per_m_k": {"100 K": 0.128, "150 K": 0.132, "200 K": 0.133, "250 K": 0.134, "300 K": 0.134, "400 K": 0.135, "500 K": 0.135, "600 K": 0.135}, "notes_on_the_results": {"cautions": ["In this cell, some interpolated modes away from Γ are imaginary, and are left out."]}}, "run_times": ["r²SCAN+rVV10 relaxation, perturbation theory and Allen–Feldman sums in our DFT code (100 atoms): 2,938 s on 16 vCPUs (AMD EPYC)."]}